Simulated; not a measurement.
{"formula": "HfCoRuIn", "space_group": "F-43m", "property": "plasma frequency and Fermi velocity", "method": {"name": "r²SCAN", "program": "The DFT code and BoltzTraP2 26.3.1", "known_error": "In our tests on 28 metals, its plasma frequencies missed the measured ones by 13% in the median and were mostly too high, most of all in the magnets Fe and FeSn, at 1.7 and 2.6 times the measured."}, "notes": ["BoltzTraP2 interpolated the bands from 1248 irreducible k-points. The sums over the Fermi surface are at 300 K, without spin–orbit coupling. The plasma frequency is Drude's, unscreened. All electrons are taken to have one mean free path λ, which isn't calculated. Correlations that make electrons heavier are left out.", "These are the figures of the magnetic order that is given, and can change much with that order.", "The remaining notes are on the crystal's structure and ground state.", "r²SCAN puts the magnetic metals Cr, Fe and Co too low in energy beside many of their compounds, so one that has been made can seem unstable, most of all where that element is among its competing phases.", "A non-collinear magnetic order, of which none was calculated, may be lower.", "r²SCAN can give a metal moments that are too large, or that the real one lacks, and can choose the wrong order."], "caution": "Some of these results are doubtful; see the notes after them.", "structure": {"cell": {"a": 6.334}, "sites": [["Hf", "4a", 0, 0, 0], ["Co", "4c", 0.25, 0.25, 0.25], ["Ru", "4d", 0.75, 0.75, 0.75], ["In", "4b", 0.5, 0.5, 0.5]], "relaxed_in": "r²SCAN", "starting_structure": "a calculated one from the Open Quantum Materials Database"}, "values": {"plasma_frequency_eV": 1.23, "rms_fermi_velocity_1e5_m_per_s": 2.57, "resistivity_times_mean_free_path_1e-16_ohm_m2": 109}, "ground_state": {"method": "r²SCAN", "program": "dft", "energy_above_hull_meV_per_atom": 88, "magnetic_order": "antiferromagnetic"}, "notes_on_the_results": {"notes": ["On their own k-mesh, these sums have 0.14 states per eV and atom at the Fermi level.", "In this method it has few carriers, whose number rests on a slight overlap of the bands, so these figures are only rough."]}, "run_times": {"this_property": ["r²SCAN single point with band energies, 8 runs (8 atoms, 1,728 k-points, spin-polarised): from 36 s (bands at 88 k-points) to 94 s (bands at 624 k-points) on 16 vCPUs (AMD EPYC), summing to 8.1 min.", "BoltzTraP2, band interpolation and Boltzmann transport, 4 runs (8 atoms, 10 bands): from 6 s (88 irreducible k-points) to 21 s (1,248 irreducible k-points) on 4 vCPUs (Intel Xeon), summing to 44 s.", "Together these used 2.2 vCPU-hours."]}}